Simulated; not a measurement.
{"formula": "Sr10O(PO4)6", "space_group": "P3", "property": "electric field gradients and quadrupole couplings", "method": {"name": "r²SCAN", "program": "dft", "known_error": "In our tests on 74 crystals, 83 quadrupole couplings of various elements lay typically 10% from the measured ones, and within 25% four times in five, though small ones can be far off."}, "notes": ["The gradients are for atoms at rest. Vzz is the tensor's principal value of largest size. A coupling is the size of eQVzz/h, for the isotope's tabulated quadrupole moment Q (Stone, IAEA, INDC(NDS)-0833, 2021). A site's number counts its element's sites in the structure's order.", "The remaining notes are on the crystal's structure and ground state.", "The gap in r²SCAN is typically 20 to 30% too narrow, by our tests."], "structure": {"cell": {"a": 9.744, "c": 7.264}, "sites": [["Sr", "1a", 0, 0, 0], ["Sr", "1a", 0, 0, 0.4913], ["Sr", "1b", "1/3", "2/3", 0.0292], ["Sr", "1b", "1/3", "2/3", 0.5213], ["Sr", "3d", 0.4107, 0.3492, 0.7672], ["Sr", "3d", 0.4299, 0.1086, 0.2547], ["P", "3d", 0.027, 0.3039, 0.7613], ["P", "3d", 0.0727, 0.7083, 0.2644], ["O", "1c", "2/3", "1/3", 0.164], ["O", "3d", 0.038, 0.611, 0.0851], ["O", "3d", 0.0954, 0.8799, 0.7281], ["O", "3d", 0.1448, 0.4837, 0.7727], ["O", "3d", 0.1833, 0.1831, 0.254], ["O", "3d", 0.1952, 0.4496, 0.2867], ["O", "3d", 0.3054, 0.0687, 0.94], ["O", "3d", 0.3649, 0.0951, 0.6074], ["O", "3d", 0.4063, 0.4075, 0.4288]], "relaxed_in": "r²SCAN", "starting_structure": "a calculated one from the Materials Project"}, "values": {"sites": {"Sr1": {"Vzz_1e21_V_per_m2": -2.09, "asymmetry": 0.0, "isotope": "87Sr", "quadrupole_coupling_size_MHz": 15.4, "highest_NQR_line_MHz": 2.57}, "Sr2": {"Vzz_1e21_V_per_m2": -8.01, "asymmetry": 0.0, "isotope": "87Sr", "quadrupole_coupling_size_MHz": 59.1, "highest_NQR_line_MHz": 9.85}, "Sr3": {"Vzz_1e21_V_per_m2": -0.103, "asymmetry": 0.0, "isotope": "87Sr", "quadrupole_coupling_size_MHz": 0.757, "highest_NQR_line_MHz": 0.126}, "Sr4": {"Vzz_1e21_V_per_m2": -5.37, "asymmetry": 0.0, "isotope": "87Sr", "quadrupole_coupling_size_MHz": 39.6, "highest_NQR_line_MHz": 6.61}, "Sr5": {"Vzz_1e21_V_per_m2": 10.4, "asymmetry": 0.67, "isotope": "87Sr", "quadrupole_coupling_size_MHz": 76.6, "highest_NQR_line_MHz": 12.3}, "Sr6": {"Vzz_1e21_V_per_m2": -8.13, "asymmetry": 0.7, "isotope": "87Sr", "quadrupole_coupling_size_MHz": 60.0, "highest_NQR_line_MHz": 9.58}, "P1": {"Vzz_1e21_V_per_m2": 0.76, "asymmetry": 0.38}, "P2": {"Vzz_1e21_V_per_m2": 0.37, "asymmetry": 0.76}, "O1": {"Vzz_1e21_V_per_m2": 5.12, "asymmetry": 0.0, "Vzz_axis": "along c", "isotope": "17O", "quadrupole_coupling_size_MHz": 3.17, "highest_NQR_line_MHz": 0.951}, "O2": {"Vzz_1e21_V_per_m2": 7.86, "asymmetry": 0.12, "Vzz_axis": "towards a neighbouring P", "isotope": "17O", "quadrupole_coupling_size_MHz": 4.87, "highest_NQR_line_MHz": 1.46}, "O3": {"Vzz_1e21_V_per_m2": 7.99, "asymmetry": 0.07, "Vzz_axis": "towards a neighbouring P", "isotope": "17O", "quadrupole_coupling_size_MHz": 4.94, "highest_NQR_line_MHz": 1.48}, "O4": {"Vzz_1e21_V_per_m2": 8.15, "asymmetry": 0.16, "Vzz_axis": "at right angles to c (towards a neighbouring P)", "isotope": "17O", "quadrupole_coupling_size_MHz": 5.05, "highest_NQR_line_MHz": 1.51}, "O5": {"Vzz_1e21_V_per_m2": 8.0, "asymmetry": 0.15, "Vzz_axis": "at right angles to c (towards a neighbouring P)", "isotope": "17O", "quadrupole_coupling_size_MHz": 4.95, "highest_NQR_line_MHz": 1.48}, "O6": {"Vzz_1e21_V_per_m2": 7.62, "asymmetry": 0.1, "Vzz_axis": "towards a neighbouring P", "isotope": "17O", "quadrupole_coupling_size_MHz": 4.72, "highest_NQR_line_MHz": 1.41}, "O7": {"Vzz_1e21_V_per_m2": 7.43, "asymmetry": 0.09, "Vzz_axis": "towards a neighbouring P", "isotope": "17O", "quadrupole_coupling_size_MHz": 4.6, "highest_NQR_line_MHz": 1.38}, "O8": {"Vzz_1e21_V_per_m2": 7.66, "asymmetry": 0.42, "Vzz_axis": "towards a neighbouring P", "isotope": "17O", "quadrupole_coupling_size_MHz": 4.74, "highest_NQR_line_MHz": 1.38}, "O9": {"Vzz_1e21_V_per_m2": 7.85, "asymmetry": 0.27, "Vzz_axis": "towards a neighbouring P", "isotope": "17O", "quadrupole_coupling_size_MHz": 4.86, "highest_NQR_line_MHz": 1.44}}}, "ground_state": {"method": "r²SCAN", "program": "dft", "energy_above_hull_meV_per_atom": 14, "magnetic_order": "none"}, "notes_on_the_results": {"notes": ["By Löwdin's projections, O3's p orbital along the axis of Vzz holds 1.55 electrons, and the two across it 1.76 each on average; O4's p orbital along the axis of Vzz holds 1.55 electrons, and the two across it 1.76 each on average; O5's p orbital along the axis of Vzz holds 1.55 electrons, and the two across it 1.76 each on average. These counts move charge from anions to cations, so they compare only between sites with like neighbours, and to about 0.03 electron. In our tests such counts followed large changes of a gradient, but not always those of about 10%."]}, "run_times": {"this_property": ["r²SCAN single point with electric field gradients (41 atoms, 80 k-points): 19 s on 16 vCPUs (AMD EPYC).", "r²SCAN single point (41 atoms, 80 k-points): 30 s on 16 vCPUs (AMD EPYC).", "Together these used 13 vCPU-minutes."]}}